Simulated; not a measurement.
{"property": "adsorption energy", "adsorbate": "Hf(NMe2)4", "adsorbate_name": "tetrakis(dimethylamido)hafnium", "adsorbate_formula": "C8H24HfN4", "surface": "bare monoclinic HfO₂(-111)", "series": ["Adsorption of compounds of Hf on bare monoclinic HfO₂(-111), changing the ligands", "Adsorption of the compounds M(NMe2)4 on bare monoclinic HfO₂(-111), changing the central atom M", "Adsorption of Hf(NMe2)4 on bare oxides, changing the oxide", "Adsorption of Hf(NMe2)4 on bare HfO₂, changing its form and face", "Adsorption of Hf(NMe2)4 on monoclinic HfO₂(-111), changing how the surface is ended"], "definition": "The energy of the slab with one adsorbate, less those of the relaxed clean slab and the free adsorbate, so that a negative one means binding. It has no zero-point, thermal or spin–orbit term.", "method": "Plane-wave PAW DFT, with a dipole correction and Gaussian smearing of 0.01 eV, extrapolated to none. r²SCAN+rVV10 relaxed the slabs at a cutoff of 570 eV with the Γ point. rev-vdW-DF2, RPBE-D3, HSE06-D3 and ωB97M-V are self-consistent single points on those structures, at 510 eV (570 for ωB97M-V). D3 is the dftd3 library's, with zero damping for RPBE and Becke–Johnson damping for HSE06. The free adsorbate is in a box, at Γ, relaxed from a conformer that the learned potential OrbMol chose. The DFT code's cutoffs are the middle of a smooth edge, and its single points have its search for lower electronic states. The slab's runs have no spin, and that with the adsorbate was tested for a magnetic state.", "slab": "The slab was cut from the bulk crystal, with 3 trilayers, of which the lowest is held. Its back is bare and relaxed. Its cell has 72 O and 36 Hf, and one adsorbate on one side, which is 0.76 per nm².", "search": "The learned potential PET-MAD with D3 and another learned potential proposed poses from 240 starts and 48 further moves. DFT took a few steps in 10 trials, and went on to relax 4. The search was for the whole molecule, and didn't look for its reactions, whose products may lie much lower. Starts were put in contact, so a barrier may lie between the gas and a structure here.", "known_errors": "Against 25 measured energies of small molecules on bare MgO, TiO₂ and ZnO, r²SCAN+rVV10 passed our check. It missed them by 0.12 eV on average (20% of their mean), always binding too strongly, and changes between like cases by 0.08 eV (23%). The other methods' errors in the energies were 9% in rev-vdW-DF2, 17% in RPBE-D3, 24% in HSE06-D3 and 19% in ωB97M-V. None of those adsorbates had Hf, so this case counts as unchecked. In 76 adsorptions of molecules on silicon and, less often, its oxide and nitride, mostly weak ones, the mean differences from our values corrected to CCSD(T) were 8% (0.05 eV) for r²SCAN+rVV10, 10% for rev-vdW-DF2, 12% for ωB97M-V, 15% for RPBE-D3 and 17% for HSE06-D3. In 70 random cases, two searches that were at least as thorough as this one differed by over 0.05 eV in five (by up to 1.2 eV, or about 50%), and in a sixth only one of them found a minimum with the molecule whole. So a lower structure is missed in a few per cent or more. In 25 cases, 1.3 to 2 times the area moved the energy by 0.02 eV on average (1%), and 0.19 at most. In 27 cases on nine crystalline faces, a slab half as thick again moved it by 0.01 eV on average (1%) and 0.08 at most, but on rutile TiO₂(110) the thickness moved it by up to 0.3 eV (12%).", "adsorption_energy_eV": {"r²SCAN+rVV10": -3.91, "rev-vdW-DF2": -3.16, "RPBE-D3": -3.05, "HSE06-D3": -4.05, "ωB97M-V": -4.24}, "agreement": "The 5 functionals agree on the sign. They span 1.19 eV, or 30% of r²SCAN+rVV10's value.", "log10_of_the_desorption_rate_per_s": {"about": "Only an estimate, which takes the binding energy for the barrier. Its prefactor of 1e16 per second is assumed, and could be off by two or three powers of ten. Each 0.1 eV of error in the energy is about another, and r²SCAN+rVV10 mostly binds too strongly, so the true rate is probably higher, and may lie outside the range. A reaction may come first.", "150 °C": {"r²SCAN+rVV10": -31, "range_over_the_functionals": [-34, -20]}, "300 °C": {"r²SCAN+rVV10": -18, "range_over_the_functionals": [-21, -11]}}, "in_r²SCAN+rVV10": {"geometry": {"about": "A bond here is a distance within 0.4 Å of the sum of two covalent radii, or 0.3 Å with H.", "binding": "Its Hf is bonded to 2 O of the surface; 2 of its N are each bonded to 1 Hf of the surface.", "bonds_to_the_surface": {"adsorbate Hf (which had bonds to 4 N) to surface O (which had bonds to 2 Hf)": {"ang": [2.17], "bond_index_ICOBI": [0.51]}, "adsorbate N (which had bonds to 2 C and 1 Hf) to surface Hf (which had bonds to 6 O)": {"ang": [2.28, 2.33], "bond_index_ICOBI": [0.47, 0.46]}, "adsorbate Hf (which had bonds to 4 N) to surface O (which had bonds to 3 Hf)": {"ang": [2.36], "bond_index_ICOBI": [0.32]}}, "height_of_its_lowest_N_over_the_outermost_O_ang": 1.07, "its_most_changed_bonds_free_and_adsorbed_ang": {"Hf–N": [[2.034, 2.278], [2.035, 2.223], [2.034, 2.071], [2.034, 2.047]], "C–N": [[1.445, 1.476], [1.445, 1.464], [1.449, 1.464], [1.449, 1.46]], "C–H": [[1.1, 1.084], [1.1, 1.115], [1.096, 1.106], [1.1, 1.093]]}, "largest_move_in_the_slab_but_for_H_ang": {"O": 0.29}, "shortest_distance_to_its_periodic_images_ang": 4.1}, "parts_of_the_energy_eV": {"straining_the_slab": 1.38, "straining_the_adsorbate": 2.52, "between_its_periodic_images_without_the_slab": -0.01, "joining_the_two_in_those_shapes": -7.8}, "rVV10's_term_within_the_whole_eV": -1.17, "bader_charges_e": {"net_on_the_adsorbate's_atoms": 0.09, "at_its_closest_bonds_before_and_after": {"surface O (which had bonds to 2 Hf)": [-1.25, -1.34], "adsorbate N (which had bonds to 2 C and 1 Hf)": [-1.27, -1.28], "surface Hf (which had bonds to 6 O)": [2.69, 2.69], "adsorbate Hf (which had bonds to 4 N)": [2.4, 2.55]}}, "dipole_of_the_free_adsorbate_debye": 0.01, "shift_of_the_vacuum_level_on_adsorption_eV": -0.54, "other_relaxed_structures": [{"binding": "Its Hf is bonded to 2 O of the surface; 2 of its N are each bonded to 1 Hf of the surface.", "closest_bonds": ["adsorbate Hf (which had bonds to 4 N) to surface O (which had bonds to 2 Hf), 2.17 Å", "adsorbate N (which had bonds to 2 C and 1 Hf) to surface Hf (which had bonds to 6 O), 2.28 Å"], "energy_from_the_same_zero_eV": -3.8}], "structure": {"about": "In Å, from the slab's nearest atom, with z along the outward normal.", "cell_ang": [[11.87, 0.0, 0.0], [-4.945, 11.033, 0.0], [0.0, 0.0, 33.0]], "adsorbate": ["Hf -1.34 -0.75 1.54", "C 0.30 -3.29 1.16", "N -1.11 -2.95 1.01", "C -1.83 -3.88 1.90", "H 0.60 -3.34 2.21", "H 0.52 -4.31 0.76", "H 0.96 -2.54 0.70", "H -2.90 -3.76 1.82", "H -1.53 -3.74 2.94", "H -1.58 -4.92 1.63", "C 1.43 -0.15 2.84", "N 0.11 -0.73 2.99", "C 0.02 -1.45 4.24", "H 2.21 -0.92 2.92", "H 1.54 0.34 1.87", "H 1.63 0.59 3.63", "H -0.94 -1.95 4.34", "H 0.14 -0.77 5.11", "H 0.81 -2.21 4.32", "C -0.97 2.32 1.97", "N -1.89 1.39 1.31", "C -3.26 1.76 1.69", "H 0.06 2.09 1.72", "H -1.08 2.27 3.06", "H -1.18 3.36 1.67", "H -3.99 1.13 1.17", "H -3.43 1.60 2.76", "H -3.49 2.80 1.45", "C -4.31 -1.64 2.15", "N -3.06 -1.12 2.64", "C -3.22 -0.67 4.00", "H -5.09 -0.86 2.10", "H -4.22 -2.08 1.15", "H -4.71 -2.44 2.79", "H -2.34 -0.12 4.35", "H -4.09 0.00 4.11", "H -3.39 -1.51 4.70"], "nearest_atoms_of_the_slab": ["O 0.00 0.00 0.00", "Hf -1.49 1.26 -0.93", "Hf -2.00 -2.89 -1.14", "O -2.56 3.12 -0.68", "O -2.62 -0.77 -0.44", "Hf 1.10 -4.03 -1.57", "O -0.82 -4.64 -1.24", "O -0.04 -2.26 -1.50", "O -3.25 -4.45 -0.54", "O -6.16 -3.45 -0.08", "O -0.11 2.78 -0.96", "O -5.49 3.94 -0.10", "O 3.01 -4.44 -0.67", "O -5.61 1.42 -1.21", "Hf 1.17 -0.61 -1.58", "O 3.02 -0.68 -0.53", "Hf -2.09 -6.27 -1.01", "Hf -4.49 -0.37 -1.46", "O -4.02 -2.35 -1.95", "Hf -4.45 3.10 -1.55", "Hf -1.35 4.61 -1.29", "O 2.35 -2.46 -2.24", "O -6.40 -0.89 -0.98", "O -3.25 1.18 -2.17", "O 1.53 -6.00 -2.08", "Hf -5.07 -4.27 -1.52", "Hf 4.20 -2.57 -0.99", "O 0.67 5.10 -1.25"]}}, "orbital_levels_from_the_vacuum_eV": {"about": "A thin slab's edges differ from a thick crystal's, and may be those of either face. An empty level within 1.2 eV of the vacuum is left out.", "r²SCAN+rVV10": {"clean_slab_over_the_whole_zone": {"highest_filled": -6.84, "lowest_empty": -2.36}, "free_adsorbate": {"highest_filled": -4.74}, "clean_slab_on_the_mesh": {"highest_filled": -6.86, "lowest_empty": -2.3}, "with_the_adsorbate_on_the_mesh": {"highest_filled": -4.74, "lowest_empty": -1.82, "shares_of_those_on_the_adsorbate": [0.97, 0.03]}}, "HSE06": {"clean_slab_over_the_whole_zone": {"highest_filled": -7.52, "lowest_empty": -1.91}, "free_adsorbate": {"highest_filled": -5.38}, "with_the_adsorbate_on_the_mesh": {"highest_filled": -5.32, "lowest_empty": -1.43, "shares_of_those_on_the_adsorbate": [0.98, 0.05]}}}, "runs_below": "They are those on the slab with its adsorbate, and any that ran out of memory. The references' had like inputs, and are left out with their warnings. The first steps were stopped after six on purpose, which the DFT code can call a failure.", "run_times": ["run in the DFT code that needed more memory, 3 runs: 73 to 338 s each on 8 vCPUs (AMD EPYC).", "relaxations with a learned potential, and not DFT (145 atoms): 75 s on one shared H100.", "search for poses with the learned potential PET-MAD-S 1.6.0 and D3 (145 atoms): 2,341 s on 16 vCPUs (AMD EPYC).", "r²SCAN+rVV10 first steps from several poses in the DFT code, 3 runs (145 atoms): 368 to 779 s each on 8 vCPUs (AMD EPYC).", "r²SCAN+rVV10 relaxation, 4 runs (145 atoms): 101 to 488 s each on 8 vCPUs (AMD EPYC).", "r²SCAN+rVV10 single point, 2 runs (145 atoms): 225 to 354 s each on 16 vCPUs (AMD EPYC).", "rev-vdW-DF2 and RPBE single points (145 atoms): 97 s on 8 vCPUs (AMD EPYC).", "HSE06 single point (145 atoms): 18 s on one H200.", "ωB97M-V single point (145 atoms): 35 s on one H200."]}